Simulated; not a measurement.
{"material": "amorphous SiO₂/largely crystalline HfO₂ with an oxide layer of 50% Ag and 50% Mg", "family": "dipole layers between amorphous silica and largely crystalline hafnia", "design": {"dopant": "Mg", "codopant": "Ag", "share": 50}, "added_cations_1e14_per_cm2": {"Ag": 3.63, "Mg": 3.63}, "method": "Learned potentials made this structure. NEP89 quenched the two films, and PET-MAD relaxed them, and then, with every mass set to 25 u, melted the middle of the stack at 5000 K, held it at 3200 K for 4.5 ps, cooled it to 1400 K in 9 ps and then to 100 K, and relaxed it. r²SCAN at 500 eV (PAW, Γ point, dipole correction) then relaxed it for up to 12 steps, towards 0.12 eV/Å. Atoms tagged 0 stayed where the potentials put them, and those tagged 2 moved as one body. The undoped stacks' and crystalline oxides' values were calculated beforehand in the DFT code, with the same PAW files. A threshold shift is the vacuum step of a blank, which is the same stack with a layer of HfO₂, less this stack's.", "check_against_measurements": "This method missed its check: for six elements, differences between mean shifts were 0.32 V off, where 0.25 was allowed and predicting no change gives 0.44. That supports a large change's direction, and not its size. The other quantities are unchecked. No measured shift was compared for Ag.", "limits": "There is no silicon channel, gate metal or fixed charge, and the layer was put at the interface by hand. The potentials have no explicit long-range electrostatics. PET-MAD's energies favour large dipoles more than r²SCAN's do, so it probably exaggerates differences between layers. The slab's free faces can set its gap. The melt's height is fixed by an assumed volume for each oxide, which the added thickness mostly repeats.", "note": "This is one small glass. Its step scatters from glass to glass by 0.6 to 1.2 V, depending on the layer, so only the mean of many is a prediction. A state's shares are as the DFT code divides it among the atoms, and another division would give other shares.", "zero_of_the_shifts": "The blank only adds HfO₂ to HfO₂, which should shift nothing, yet its vacuum step lies 0.26 ± 0.05 V from that of the stack with no layer, for an unknown cause. So the zero of these shifts is unsure by about that much, and those from the blank were mostly more negative than the measured ones.", "threshold_shift_of_all_cells_V": {"mean": -0.776, "standard_error": 0.081, "cells": 123, "mean_from_the_stack_with_no_layer": -0.506}, "r2SCAN": {"vacuum_step_hafnia_less_silica_eV": -0.958, "slab_gap_eV": 3.227, "highest_filled_state_shares": {"O": 0.55, "Si": 0.0, "Hf": 0.04, "Ag": 0.41, "Mg": 0.0}, "lowest_empty_state_shares": {"O": 0.5, "Si": 0.08, "Hf": 0.03, "Ag": 0.36, "Mg": 0.02}, "threshold_shift_V": -0.631, "largest_force_left_eV_per_angstrom": 0.108, "dopants": {"Ag": {"effective_coordination_number": 4.54, "oxygen_bond_angstrom": 2.448, "share_of_its_oxygens_on_Si": 0.67, "share_of_its_oxygens_on_Hf": 0.5}, "Mg": {"effective_coordination_number": 4.27, "oxygen_bond_angstrom": 2.0, "share_of_its_oxygens_on_Si": 0.6, "share_of_its_oxygens_on_Hf": 0.73}}, "Si_O_Si_bridges": 40, "oxygens_on_one_Si": 16, "O_O_bonds": 0}, "structure_from_the_learned_potentials": {"cell_angstrom": [10.5, 10.5, 28.0], "elements": "O Si O O Si O O O O O O O Si Si O O Si Si O O Si O O O O O O Si Si O Si Si O Si Si Si O Si O O O Si Si O O O O O Si Si O O Si Si O O O O O O Si O O O O Si O O O O Si O O O O Hf O O Hf O O O O O O O Hf O O O O O O Hf O O O O Hf O O O Hf Hf O O Hf Hf O O O O O O O O Hf O Hf O Hf Hf O Hf O Hf O Hf O Hf Hf O Hf O O Hf O Hf Hf O O Hf O Hf O Ag O Ag O O Mg Mg Mg O O Ag Ag Mg", "tags": "11101010001001110000010010011111101100010101111100010010000101001011001012222211221111222121212211221211112221111112122212222121211121212221121111111111111111", "positions_angstrom": [[2.149, 3.416, 9.788], [6.434, 4.088, 13.787], [0.05, 1.798, 10.553], [10.174, 3.996, 5.181], [5.043, 2.395, 11.365], [6.128, 1.006, 5.659], [5.809, 1.328, 10.313], [4.032, 7.667, 8.283], [0.287, 7.834, 7.497], [8.171, 8.088, 7.847], [3.547, 9.458, 13.205], [9.475, 1.37, 5.573], [5.433, 10.312, 6.554], [3.483, 4.28, 9.498], [9.696, 8.532, 9.893], [8.435, 0.368, 11.707], [9.619, 8.668, 8.247], [2.504, 10.096, 6.815], [2.319, 4.42, 5.56], [2.261, 8.677, 6.013], [0.765, 8.012, 5.953], [6.36, 7.058, 9.716], [1.303, 0.606, 6.442], [10.314, 9.224, 5.342], [8.033, 7.651, 11.914], [5.412, 8.695, 6.236], [7.575, 3.194, 5.483], [9.048, 3.207, 13.256], [3.886, 8.087, 12.395], [4.644, 3.466, 10.233], [6.916, 7.168, 13.115], [8.903, 1.618, 10.821], [10.233, 4.246, 9.78], [4.936, 7.294, 6.978], [2.874, 4.229, 15.22], [0.756, 3.289, 10.61], [6.409, 2.52, 7.786], [6.594, 1.3, 8.847], [6.242, 6.45, 7.426], [9.95, 1.923, 13.652], [8.523, 5.543, 8.405], [9.628, 7.99, 11.522], [10.264, 0.127, 6.226], [8.129, 1.442, 9.377], [1.197, 3.748, 12.093], [2.458, 7.343, 12.509], [6.929, 5.541, 13.249], [5.331, 7.433, 12.723], [9.132, 2.937, 5.89], [0.816, 5.0, 5.814], [6.099, 10.469, 8.036], [3.802, 5.808, 10.025], [6.217, 2.586, 6.16], [9.75, 4.507, 8.279], [5.624, 4.182, 15.18], [9.269, 3.171, 7.494], [0.504, 5.069, 7.412], [4.152, 6.164, 6.102], [0.719, 6.55, 5.249], [4.203, 8.337, 10.755], [3.755, 4.588, 6.333], [2.65, 5.282, 14.059], [2.544, 9.824, 8.407], [3.454, 4.271, 7.896], [10.5, 6.642, 11.527], [7.463, 6.754, 8.418], [3.92, 1.444, 12.056], [8.583, 3.0, 11.672], [3.888, 0.28, 6.413], [4.923, 3.544, 5.834], [4.675, 7.16, 9.714], [9.679, 10.195, 7.689], [4.081, 0.573, 19.034], [2.843, 2.258, 20.799], [0.117, 2.249, 20.993], [4.247, 7.499, 21.289], [2.875, 0.5, 22.75], [8.127, 0.501, 22.75], [0.243, 3.672, 17.259], [10.361, 9.056, 12.515], [0.111, 5.746, 20.998], [8.121, 4.0, 22.764], [9.849, 4.558, 13.605], [4.835, 0.223, 15.566], [10.428, 9.371, 17.685], [3.345, 2.827, 14.486], [9.494, 3.996, 21.289], [2.871, 3.998, 22.759], [0.436, 0.494, 22.808], [3.509, 4.894, 16.62], [2.835, 5.743, 20.802], [1.329, 3.708, 15.609], [8.084, 5.744, 20.803], [8.452, 5.853, 18.378], [8.094, 2.26, 20.803], [0.118, 9.244, 20.99], [6.497, 2.289, 17.773], [1.507, 6.802, 17.7], [1.585, 2.248, 22.381], [8.124, 7.497, 22.754], [9.316, 7.433, 19.287], [5.683, 7.504, 22.819], [0.906, 5.722, 13.089], [0.471, 0.22, 16.185], [1.374, 1.559, 17.559], [9.212, 3.98, 19.049], [4.247, 4.0, 21.288], [6.836, 2.252, 22.386], [5.364, 9.248, 20.997], [7.715, 3.185, 14.168], [9.173, 0.558, 19.209], [9.81, 5.446, 16.961], [4.02, 7.298, 19.152], [1.599, 4.0, 18.676], [1.406, 9.021, 15.736], [0.433, 7.497, 22.814], [5.338, 3.994, 17.142], [5.687, 0.5, 22.811], [9.499, 7.495, 21.286], [5.68, 4.0, 22.817], [8.639, 9.199, 18.599], [4.253, 0.502, 21.285], [2.872, 7.497, 22.756], [6.831, 5.749, 22.389], [5.368, 2.253, 20.996], [8.286, 2.216, 18.625], [5.36, 5.752, 21.002], [3.642, 0.827, 14.088], [2.842, 9.247, 20.8], [2.923, 5.795, 18.643], [0.136, 7.506, 16.472], [9.287, 10.16, 15.285], [1.584, 9.244, 22.381], [0.387, 6.997, 14.552], [8.094, 9.247, 20.801], [2.846, 2.312, 18.663], [0.43, 3.996, 22.815], [9.504, 0.496, 21.283], [6.834, 9.249, 22.383], [4.182, 4.048, 19.066], [8.521, 7.72, 17.034], [1.58, 5.744, 22.385], [7.033, 9.985, 17.562], [5.31, 0.638, 17.428], [1.702, 0.747, 14.49], [6.7, 9.539, 11.029], [6.688, 5.226, 17.894], [2.116, 9.025, 18.698], [4.102, 2.299, 17.104], [5.72, 3.224, 12.576], [1.454, 8.657, 13.758], [9.375, 0.054, 13.36], [7.715, 9.076, 15.797], [7.224, 8.077, 14.348], [9.395, 2.222, 17.0], [1.718, 8.392, 9.968], [3.074, 0.471, 10.13], [1.24, 2.627, 13.814]]}, "structure_after_r2SCAN": {"cell_angstrom": [10.5, 10.5, 28.0], "elements": "O Si O O Si O O O O O O O Si Si O O Si Si O O Si O O O O O O Si Si O Si Si O Si Si Si O Si O O O Si Si O O O O O Si Si O O Si Si O O O O O O Si O O O O Si O O O O Si O O O O Hf O O Hf O O O O O O O Hf O O O O O O Hf O O O O Hf O O O Hf Hf O O Hf Hf O O O O O O O O Hf O Hf O Hf Hf O Hf O Hf O Hf O Hf Hf O Hf O O Hf O Hf Hf O O Hf O Hf O Ag O Ag O O Mg Mg Mg O O Ag Ag Mg", "tags": "11101010001001110000010010011111101100010101111100010010000101001011001012222211221111222121212211221211112221111112122212222121211121212221121111111111111111", "positions_angstrom": [[2.152, 3.366, 9.7], [6.548, 3.877, 13.626], [0.087, 1.688, 10.423], [10.174, 3.996, 5.181], [5.012, 2.257, 11.304], [6.128, 1.006, 5.659], [5.818, 1.246, 10.284], [4.032, 7.667, 8.283], [0.287, 7.834, 7.497], [8.171, 8.088, 7.847], [3.674, 9.252, 13.145], [9.475, 1.37, 5.573], [5.433, 10.312, 6.554], [3.493, 4.235, 9.486], [9.729, 8.484, 9.867], [8.502, 0.239, 11.605], [9.619, 8.668, 8.247], [2.504, 10.096, 6.815], [2.319, 4.42, 5.56], [2.261, 8.677, 6.013], [0.765, 8.012, 5.953], [6.385, 7.04, 9.711], [1.303, 0.606, 6.442], [10.314, 9.224, 5.342], [8.132, 7.476, 11.811], [5.412, 8.695, 6.236], [7.575, 3.194, 5.483], [9.164, 3.083, 13.17], [3.982, 7.907, 12.304], [4.621, 3.395, 10.243], [6.989, 6.904, 12.939], [8.95, 1.513, 10.741], [10.234, 4.186, 9.766], [4.936, 7.294, 6.978], [3.054, 4.035, 15.007], [0.771, 3.182, 10.514], [6.409, 2.52, 7.786], [6.594, 1.3, 8.847], [6.242, 6.45, 7.426], [10.073, 1.79, 13.526], [8.523, 5.543, 8.405], [9.717, 7.846, 11.44], [10.264, 0.127, 6.226], [8.136, 1.407, 9.327], [1.253, 3.574, 12.005], [2.542, 7.185, 12.358], [7.029, 5.274, 12.955], [5.4, 7.17, 12.55], [9.132, 2.937, 5.89], [0.816, 5.0, 5.814], [6.099, 10.469, 8.036], [3.846, 5.761, 10.007], [6.217, 2.586, 6.16], [9.75, 4.507, 8.279], [5.705, 4.043, 14.977], [9.269, 3.171, 7.494], [0.504, 5.069, 7.412], [4.152, 6.164, 6.102], [0.719, 6.55, 5.249], [4.274, 8.311, 10.706], [3.755, 4.588, 6.333], [2.81, 5.109, 13.869], [2.544, 9.824, 8.407], [3.454, 4.271, 7.896], [10.625, 6.52, 11.379], [7.463, 6.754, 8.418], [3.87, 1.294, 11.952], [8.655, 2.882, 11.602], [3.888, 0.28, 6.413], [4.923, 3.544, 5.834], [4.703, 7.116, 9.682], [9.679, 10.195, 7.689], [4.321, 0.238, 18.766], [3.111, 1.887, 20.519], [0.386, 1.879, 20.713], [4.516, 7.129, 21.009], [3.144, 0.13, 22.47], [8.395, 0.131, 22.47], [0.459, 3.363, 17.058], [10.453, 8.905, 12.429], [0.379, 5.376, 20.718], [8.389, 3.63, 22.484], [9.918, 4.459, 13.488], [5.055, -0.052, 15.309], [10.589, 9.059, 17.479], [3.495, 2.62, 14.298], [9.762, 3.626, 21.009], [3.139, 3.628, 22.479], [0.705, 0.124, 22.528], [3.701, 4.62, 16.427], [3.103, 5.373, 20.522], [1.505, 3.519, 15.393], [8.353, 5.373, 20.523], [8.67, 5.511, 18.144], [8.362, 1.889, 20.523], [0.386, 8.874, 20.71], [6.727, 1.969, 17.467], [1.75, 6.526, 17.491], [1.853, 1.878, 22.101], [8.392, 7.127, 22.474], [9.592, 7.079, 19.008], [5.951, 7.133, 22.539], [1.027, 5.555, 12.94], [0.592, -0.04, 16.028], [1.583, 1.269, 17.342], [9.449, 3.604, 18.771], [4.515, 3.63, 21.008], [7.104, 1.882, 22.106], [5.632, 8.878, 20.717], [7.83, 3.007, 14.086], [9.376, 0.209, 18.944], [10.058, 5.147, 16.762], [4.322, 6.936, 18.882], [1.845, 3.684, 18.431], [1.597, 8.776, 15.599], [0.701, 7.127, 22.534], [5.547, 3.674, 16.928], [5.955, 0.13, 22.531], [9.767, 7.125, 21.006], [5.948, 3.63, 22.538], [8.813, 8.846, 18.377], [4.521, 0.132, 21.005], [3.14, 7.126, 22.476], [7.099, 5.379, 22.109], [5.636, 1.882, 20.716], [8.505, 1.856, 18.337], [5.629, 5.381, 20.722], [3.758, 0.616, 13.973], [3.11, 8.877, 20.52], [3.161, 5.486, 18.38], [0.324, 7.227, 16.326], [9.422, 9.887, 15.098], [1.852, 8.874, 22.101], [0.522, 6.809, 14.387], [8.362, 8.877, 20.522], [3.081, 1.989, 18.41], [0.698, 3.625, 22.535], [9.772, 0.126, 21.004], [7.102, 8.878, 22.103], [4.43, 3.697, 18.802], [8.678, 7.388, 16.82], [1.848, 5.374, 22.105], [7.227, 9.678, 17.346], [5.534, 0.321, 17.16], [1.81, 0.522, 14.344], [6.788, 9.397, 10.925], [6.916, 4.868, 17.671], [2.458, 8.75, 18.35], [4.305, 1.976, 16.835], [5.802, 2.936, 12.514], [1.561, 8.477, 13.633], [9.501, -0.071, 13.225], [7.878, 8.758, 15.594], [7.245, 7.716, 14.242], [9.653, 1.853, 16.74], [1.789, 8.211, 9.895], [2.986, 0.365, 10.149], [1.396, 2.398, 13.656]]}, "run_times": ["melt and quench of 2 cells with the learned potential PET-MAD, 64 runs (158 atoms): 2,712 to 5,168 s each on 4 vCPUs (AMD EPYC, Intel Xeon).", "r²SCAN relaxation, 124 runs (158 atoms): 103 to 993 s each on 16 vCPUs (AMD EPYC, Intel Xeon).", "HSE06 single point, 3 runs (158 atoms): 887 to 1,082 s each on 16 vCPUs (Intel Xeon)."]}